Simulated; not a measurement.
{"formula": "CsZr2(PO4)3", "space_group": "R-3c", "property": "band gap under pressure", "method": {"name": "r²SCAN, from cells of slightly less and more volume with the shape and atoms relaxed, at 0 K", "program": "dft", "known_error": "In our tests of r²SCAN on nine mostly stiff crystals without moments, the gap's dE/d ln V was on average 1.0 eV from the measured one and its dE/dP 7 meV per GPa, though a soft crystal's error per GPa can be many times that."}, "notes": ["The remaining notes are on the crystal's structure and ground state.", "The gap in r²SCAN is typically 20 to 30% too narrow, by our tests."], "values": {"gap_slope_with_pressure_meV_per_GPa": 60.4, "gap_slope_with_log_volume_eV": -6.56, "least_direct_gap_slope_with_log_volume_eV": -6.54, "hydrostatic_bulk_modulus_GPa": 109}, "structure": {"cell": {"a": 8.619, "c": 25.093}, "sites": [["Cs", "6b", 0, 0, 0], ["Zr", "12c", 0, 0, 0.1531], ["P", "18e", 0.2823, 0, 0.25], ["O", "36f", 0.0262, 0.2051, 0.8965], ["O", "36f", 0.0674, 0.2177, 0.2032]], "relaxed_in": "r²SCAN", "starting_structure": "a measured one from the Crystallography Open Database"}, "ground_state": {"method": "r²SCAN", "program": "dft", "energy_above_hull_meV_per_atom": 0, "band_gap_eV": 5.19, "magnetic_order": "none"}, "notes_on_the_results": {"notes": ["With 2% less and more volume (steps of 0.02 in ln V), and the shape and atoms relaxed, the pressure changes by +2.19 and −2.15 GPa, which is a bulk modulus of 109 GPa. Each 1% of volume changes a by 0.48% and c by 0.04%.", "The r²SCAN gap changes by +129 meV when squeezed and by −133 meV when stretched, so dE/d ln V is −6.56 eV and dE/dP is 60.4 meV per GPa.", "The least direct gap changes by +129 meV when squeezed and by −133 meV when stretched, so its dE/d ln V is −6.54 eV and its dE/dP is 60.2 meV per GPa."]}, "run_times": {"this_property": ["r²SCAN relaxation in a fixed cell, 7 runs (36 atoms, 108 k-points): from 14 s (2 steps) to 33 s (7 steps) on 16 vCPUs (AMD EPYC), summing to 2.5 min.", "r²SCAN single point with band energies, 3 runs (36 atoms, 25 k-points, bands at 27 k-points): 11 to 13 s each on 16 vCPUs (AMD EPYC), summing to 35 s.", "Together these used 49 vCPU-minutes."]}}